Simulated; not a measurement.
{"step": "SiHCl3* → SiCl3* + H*", "covered_by": "iPr-dad*, 1 in the cell, or 0.7 a nm²", "abbreviations": {"iPr-dad": "1,4-diisopropyl-1,4-diazabutadiene, C8H16N2"}, "face": "CoSi₂(111)", "about": "Part of a network of reactions for the thermal atomic layer deposition of CoSi2 on itself. The slab was cut from the crystal at rev-vdW-DF2's lattice (a = 5.349 Å), and is 10.7 Å thick, with its lowest 50% of atoms held and Si outermost. In rev-vdW-DF2 it had the lowest surface energy of 18 endings of 9 low-index faces that aren't polar, each in its smallest cell, at chemical potentials midway between those of the film's equilibria with its two neighbouring solids. In rev-vdW-DF2's tests of this slab with Cl, CO and an adatom, a finer k-mesh than the energies' moved an energy of adsorption by up to 0.02 eV (1.6%), a wider cell (where the site was the same) by 0.01 eV (1.2%), and more held layers by 0.09 eV (7.5%), where the percentages are of those energies' mean size.", "method": "Plane-wave PAW DFT in our DFT code. rev-vdW-DF2 made the structures and vibrations, from starts that learned potentials proposed, and r²SCAN+rVV10, optB88-vdW and RPBE are single points on those structures. optB88-vdW is close kin to rev-vdW-DF2, so their agreement shows little. RPBE has no dispersion, so it binds large fragments too weakly, to the slab and to each other. A star marks what is adsorbed. Energies are electronic, with no zero-point energy unless they say so. PET-MAD ran with D3 dispersion. The slab is Co48Si96, with its lowest 72 atoms held, in a cell of 1.49 nm² by 30 Å, with a dipole correction. Its k-mesh is 2×2 shifted for structures and 3×3 shifted for energies, which are extrapolated from a Gaussian smearing of 0.2 eV. Each energy had a search for lower electronic states. rev-vdW-DF2's also tested for a magnet, and the other methods have spin only where it found one. In a bond or a structure the slab's atoms are marked (s) and the layer's (l), and z is from the slab's highest atom under the layer alone. Atoms count as bonded within 1.22 times the sum of their covalent radii plus 0.1 Å, and hollows of different stacking aren't told apart. Wavenumbers are with the slab held still, so by the reduced mass the stretch of a bond to one of its atoms is too low, by up to about half where that atom is much the lighter. The layer is held still too, so the stretch of a heavy atom's bond to one of its light atoms can be several times too low. The layer's copies are spectators, and whatever the equation names is added to them. Every structure has that same count, which stay whole on the slab but are arranged anew, and its energy is taken against the layer alone, as its own search arranged it, which needn't be the lowest way. What is added can squeeze the spectators into the rest of a small cell, which can cost more than on a wide face at this coverage. Only a metal atom that is added, bare or in a complex, may bond to spectators, and not if one of its ligands is their like. Any other bond to one counts as another species, and so as another step. Whether such a layer would form, or last at a process's temperature, isn't tested here. Each reactant and product is at its lowest found, in a cell of its own with the whole layer. But SiHCl3* was sought by landing the free molecule, so a lower form may lie behind a barrier. A path may pass through such a form, and the values still count from the given one.", "the_layer_alone_in_rev-vdW-DF2": {"copies_by_their_bonds": {"N to 1 Co and 1 Si (×2)": 1}}, "search": "The learned potential PET-MAD began 18 scans and 40 guesses with the bonds half made, tried tops in 144 further arrangements of the spectators, and refined the lowest. DFT tried 3 of its lowest paths, and a lower one may exist. Moves between sites, of the spectators too, are taken to be faster than the step.", "known_errors": ["Against 15 barriers of small molecules on Ru, Rh, Ir and NiAl, derived from measurements (three are those of functionals that match molecular beams, one of them RPBE), the mean absolute error was 0.41 eV (46% of the mean size) in rev-vdW-DF2, 0.50 (55%) in r²SCAN+rVV10, 0.35 (39%) in optB88-vdW and 0.16 (18%) in RPBE. On average rev-vdW-DF2 put the 7 from the gas 0.56 eV (77%) too low, the 5 splittings on the surface 0.29 eV (31%) too low and the 3 recombinations 0.28 eV (22%) too high. In rev-vdW-DF2, 29 differences between them of over 0.2 eV (0.87 on average) were 58% off, and 86% had the right sign. So rev-vdW-DF2 missed our pass mark (0.2 eV and 25%, with differences under 50% off and 85% right in sign). RPBE met it. Trends between faces are barely tested. No measured case had a halogen, a precursor or a large ligand, or was on Mo or a silicide.", "That check is of clean faces. Among spectators only two values were checked, water's binding among O on Ru and CO's barrier to burning among O on Rh (with 0.44 of a layer, against the measured 0.5), and the mean absolute error was 0.18 eV (20% of the mean size) in rev-vdW-DF2, 0.33 (37%) in r²SCAN+rVV10, 0.18 (21%) in optB88-vdW and 0.27 (30%) in RPBE. These are too few for a pass.", "A lower arrangement may exist. A fragment that is no step's reactant has seldom had such a start.", "Of 161 random states and tops on covered faces, a search twice as long from another seed found one lower by over 0.1 eV for 29 (18%), by 1.12 eV at most, and only a higher one for 25. It found one for 1 of the 2 that had none.", "In 14 random cases with no spin in the narrower cells, VASP's r²SCAN+rVV10 gave the saddles' heights over their two ends within 0.008 eV of this program's on average (1.0% of their mean size), and 0.04 eV at worst."], "outcome": "The top is a saddle that was converged on DFT's forces, with a negative curvature along its mode. DFT relaxations from its two sides gave the structures before and after it. Those could stop at 0.05 eV/Å, so either may be a shelf and no true minimum. It's the highest point of a path of several stages, not all of which DFT followed. The reactants are still whole on both sides of this saddle, so it only changes how they're bound. ", "top_above_the_reactants_eV": {"covered": {"rev-vdW-DF2": 0.5, "r²SCAN+rVV10": 0.33, "optB88-vdW": 0.58, "RPBE": 0.78, "range": "0.45 eV, 82% of their mean size (0.25 eV without RPBE)"}, "clean": {"rev-vdW-DF2": 0.6, "r²SCAN+rVV10": 0.54, "optB88-vdW": 0.7, "RPBE": 0.72}}, "top_above_the_free_molecule_eV": {"covered": {"rev-vdW-DF2": -0.01, "r²SCAN+rVV10": -0.18, "optB88-vdW": -0.06, "RPBE": 0.94, "range": "1.12 eV, 376% of their mean size (0.17 eV without RPBE)", "signs": "differ, but only by RPBE's"}, "clean": {"rev-vdW-DF2": 0.21, "r²SCAN+rVV10": 0.14, "optB88-vdW": 0.2, "RPBE": 0.95}}, "rise_of_the_top_from_the_clean_face_eV": {"rev-vdW-DF2": -0.23, "r²SCAN+rVV10": -0.31, "optB88-vdW": -0.26, "RPBE": -0.01, "range": "0.30 eV, 148% of their mean size (0.08 eV without RPBE)", "signs": "too near zero to tell"}, "rates": {"about": "By transition-state theory, at kT/h over the highest in free energy of the top and the two sides, with no tunnelling, diffusion or count of equivalent paths. Where two fragments meet, a constant is per site, and is to be multiplied by both coverages. The adsorbate's atoms vibrate harmonically on a rigid slab, with imaginary modes and those under 50 cm⁻¹ raised to that, which understates the entropy of what is loosely bound. They leave out the layer's own vibrations and the entropy of its arrangements. The products apart have no energy here, so no rise to them is counted.", "°C": [200, 300, 400], "forward": {"rev-vdW-DF2_zero_point_change_to_the_top_eV": -0.06, "rev-vdW-DF2_prefactor_over_the_top_at_300_°C_per_s": "1.2e+12", "log10_rate_constant_per_s": {"rev-vdW-DF2": [7.4, 8.2, 8.8], "r²SCAN+rVV10": [9.2, 9.7, 10.1], "optB88-vdW": [6.5, 7.5, 8.2], "RPBE": [4.4, 5.7, 6.7], "range": [4.8, 4.0, 3.4], "range_without_RPBE": [2.7, 2.2, 1.9]}}, "from_the_gas": {"about": "Of an ideal gas that is trapped at every collision, and then either leaves or takes this step, on 15 sites a nm². It assumes a free way to where the path begins, which may be a ready hole in the layer, so the real chance may be orders of magnitude lower.", "collisions_per_site_and_s_at_10_Pa": [6900.0, 6300.0, 5800.0], "log10_chance_per_collision_if_the_way_in_is_free": {"rev-vdW-DF2": [-3.6, -3.5, -3.4], "r²SCAN+rVV10": [-1.9, -2.1, -2.2], "optB88-vdW": [-3.1, -3.1, -3.1], "RPBE": [-13.7, -11.9, -10.5], "range": [11.8, 9.8, 8.3], "range_without_RPBE": [1.7, 1.4, 1.2]}}}, "in_rev-vdW-DF2": {"apart": {"SiHCl3*": "it lies clear of the slab", "H*": "H to 1 Co and 1 Si"}, "along_the_path": {"before": {"eV_against_the_top_on_the_structures_mesh": -0.52, "parting_Si2–H3_Å": 1.48, "bonded": "it lies clear of the slab"}, "top": {"eV_against_the_top_on_the_structures_mesh": 0.0, "parting_Si2–H3_Å": 1.56, "bonded": "H to 1 Co"}, "after": {"eV_against_the_top_on_the_structures_mesh": -0.85, "parting_Si2–H3_Å": 2.0, "bonded": "Si to 1 Co and 2 Si; H to 1 Co and 1 Si"}}, "at_the_top": {"bonds_to_the_slab_Å": {"H3–Co(s)": [1.71]}, "own_bonds_Å": {"Cl1–Si2": 2.05, "Si2–H3": 1.56, "Si2–Cl4": 2.05, "Si2–Cl5": 2.06}, "bader_charge_e": -0.11, "bader_charges_e": {"Cl1": -0.73, "Si2": 2.65, "H3": -0.57, "Cl4": -0.74, "Cl5": -0.73}, "work_function_eV": {"the_layer_alone": 4.18, "with_it": 4.22}, "wavenumbers_cm-1": "98i 19 26 40 54 90 162 165 178 392 484 553 560 736 1647", "to_the_nearest_spectators_Å": ["Cl1–H(l) 3.21"], "structure_Å": "Cl1 0.00 0.00 3.36; Si2 1.21 1.46 2.59; H3 1.50 1.01 1.12; Cl4 0.38 3.29 3.01; Cl5 3.07 1.37 3.45; Co(s) 1.29 1.43 -0.52; H(l) 2.37 -2.12 3.85"}}, "notes": ["Some of the clean face's values are from a cell of another width.", "In RPBE the reactant lies above the free molecule at this structure, so barriers and rates from that state mean little there."], "run_times": ["a search for a fragment's layers with the learned potential PET-MAD (274 atoms): 5,647 s on 16 vCPUs (AMD EPYC).", "anneals by molecular dynamics, and relaxations with a learned potential, and not DFT (170 atoms): 119 s on one shared H100.", "relaxations with a learned potential, and not DFT (170 atoms): 2 s on one shared H100.", "rev-vdW-DF2 relaxation of a slab in our DFT code, 5 runs (170 atoms): 358 to 687 s each on 16 vCPUs (AMD EPYC).", "rev-vdW-DF2 single point on a slab in our DFT code, with a search for lower electronic states, 4 runs (170 to 175 atoms): 105 to 1,217 s each on 16 vCPUs (AMD EPYC, Intel Xeon).", "a search for a fragment's poses with the learned potential PET-MAD (149 atoms): 707 s on 16 vCPUs (AMD EPYC).", "a search for a step's saddles with the learned potential PET-MAD, 2 runs (149 to 175 atoms): 3,490 to 3,727 s each on 16 vCPUs (AMD EPYC).", "a search for a fragment's poses among spectators with the learned potential PET-MAD (175 atoms): 476 s on 16 vCPUs (Intel Xeon).", "rev-vdW-DF2 search for a saddle and its ends in our DFT code, with the learned potential PET-MAD choosing the steps (175 atoms): 1,368 s on 16 vCPUs (AMD EPYC).", "r²SCAN+rVV10 single point on a slab in our DFT code, with a search for lower electronic states, 2 runs (170 to 175 atoms): 297 to 313 s each on 16 vCPUs (AMD EPYC).", "optB88-vdW single point on a slab in our DFT code, with a search for lower electronic states, 2 runs (170 to 175 atoms): 110 to 367 s each on 16 vCPUs (AMD EPYC, Intel Xeon).", "RPBE single point on a slab in our DFT code, with a search for lower electronic states, 2 runs (170 to 175 atoms): 94 to 109 s each on 16 vCPUs (AMD EPYC).", "rev-vdW-DF2 force constants of an adsorbate by finite differences in our DFT code (175 atoms): 1,627 s on 16 vCPUs (Intel Xeon)."]}